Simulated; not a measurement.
{"formula": "ZrIr3", "space_group": "P6_3/mmc", "property": "electric field gradients and quadrupole couplings", "method": {"name": "r²SCAN", "program": "dft", "known_error": "These runs use's own PAW data, which differ from the ground state's."}, "notes": ["The gradients are for atoms at rest. Vzz is the tensor's principal value of largest size. A coupling is the size of eQVzz/h, for the isotope's tabulated quadrupole moment Q (Stone, IAEA, INDC(NDS)-0833, 2021).", "Spin–orbit coupling is left out, which can move the gradients at and beside Ir. In our tests it moved some heavy elements' by next to nothing, and Bi's in Bi₂Se₃ by over half."], "caution": "Some of these results are doubtful; see the notes after them.", "structure": {"cell": {"a": 5.635, "c": 4.535}, "sites": [["Zr", "2c", "1/3", "2/3", 0.25], ["Ir", "6h", 0.8385, 0.677, 0.25]], "relaxed_in": "r²SCAN", "starting_structure": "a calculated one from the Alexandria database"}, "values": {"sites": {"Zr": {"Vzz_1e21_V_per_m2": -1.59, "asymmetry": 0.0, "isotope": "91Zr", "quadrupole_coupling_size_MHz": 6.78, "highest_NQR_line_MHz": 2.03}, "Ir": {"Vzz_1e21_V_per_m2": 7.55, "asymmetry": 0.15, "Vzz_axis": "at right angles to c (towards a neighbouring Zr)", "isotope": "191Ir", "quadrupole_coupling_size_MHz": 149, "highest_NQR_line_MHz": 74.8}}}, "ground_state": {"method": "r²SCAN", "program": "dft", "energy_above_hull_meV_per_atom": 58, "magnetic_order": "none"}, "notes_on_the_results": {"notes": ["Among the atoms of Ir, Vzz lies along 3 different directions.", "By Löwdin's projections in the DFT code, Ir's d orbitals hold 7.93 electrons, and dxy + dx²−y² − (dxz + dyz)/2 − dz² is +0.01, with z along the axis of Vzz. These counts move charge from anions to cations, so they compare only between sites with like neighbours, and to about 0.03 electron. A positive imbalance makes Vzz more positive, but uneven p orbitals, which aren't counted, often outweigh it.", "The gradient at Ir is less sure than the known error says.", "At Zr, a coarser mesh of k-points may change the gradient by up to a quarter, or by 0.04 × 10²¹ V/m² where it is small.", "The remaining notes are on the crystal's structure and ground state.", "The crystal lies 58 meV per atom above another structure of this formula, a measured one (COD 1523584) in space group Pm-3m."]}, "run_times": {"this_property": ["r²SCAN single point with electric field gradients (8 atoms, 4,050 k-points): 88 s on 4 vCPUs (Intel Xeon).", "r²SCAN single point with electric field gradients on a coarser k-mesh as a check (8 atoms, 2,016 k-points): 48 s on 4 vCPUs (Intel Xeon).", "r²SCAN single point (8 atoms, 891 k-points): 23 s on 4 vCPUs (Intel Xeon).", "Together these used 11 vCPU-minutes."]}}